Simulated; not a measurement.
{"formula": "Y2C", "space_group": "P-3m1", "property": "electric field gradients and quadrupole couplings", "method": {"name": "r²SCAN+rVV10", "program": "dft", "known_error": "In our tests on 74 crystals, none a known magnet or with a U, 83 quadrupole couplings lay typically 10% from the measured ones, but small ones can be far off, and in four salts with nearly degenerate d orbitals Fe's Mössbauer splittings were mostly 1.6 to 3 times too large."}, "notes": ["The gradients are for atoms at rest. Vzz is the tensor's principal value of largest size.", "The gradients are those of the magnetic state, whose order, uneven filling of the orbitals or slight distortion can give a site a gradient or an asymmetry that the structure's symmetry forbids. Where it makes a site's atoms differ, the largest is given."], "caution": "Some of these results are doubtful; see the notes after them.", "structure": {"cell": {"a": 3.615, "c": 6.159}, "sites": [["Y", "2d", "1/3", "2/3", 0.2186], ["C", "1a", 0, 0, 0]], "relaxed_in": "r²SCAN+rVV10", "starting_structure": "a calculated one from the Alexandria database"}, "values": {"sites": {"Y": {"Vzz_1e21_V_per_m2": -0.97, "asymmetry": 0.0}, "C": {"Vzz_1e21_V_per_m2": 0.56, "asymmetry": 0.0, "Vzz_axis": "along c"}}}, "ground_state": {"method": "r²SCAN+rVV10", "program": "dft", "energy_above_hull_meV_per_atom": 22, "magnetic_order": "antiferromagnetic"}, "notes_on_the_results": {"notes": ["By Löwdin's projections, C's p orbital along the axis of Vzz holds 1.16 electrons, and the two across it 1.18 each on average. These counts move charge from anions to cations, so they compare only between sites with like neighbours, and to about 0.03 electron. In our tests an imbalance of under 0.2 electron followed the gradient poorly.", "At Y, a coarser mesh of k-points may change the gradient by up to a quarter, or by 0.04 × 10²¹ V/m² where it is small.", "The remaining notes are on the crystal's structure and ground state.", "The crystal lies 22 meV per atom above another structure of this formula, a measured one (COD 1531888) in space group R-3m.", "Only some starts reach its moments, and DFT often gives such a metal moments that the real one lacks, so this one's may not be real."]}, "run_times": {"this_property": ["r²SCAN+rVV10 single point with electric field gradients, 2 runs (6 atoms, spin-polarised): 21 s (1,800 k-points) and 32 s (3,549 k-points) on 16 vCPUs (AMD EPYC).", "r²SCAN+rVV10 single point (6 atoms, 1,800 k-points, spin-polarised): 29 s on 16 vCPUs (AMD EPYC).", "Together these used 22 vCPU-minutes."]}}